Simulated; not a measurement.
{"formula": "Y2ZrNbN4", "space_group": "P2/m", "property": "orbital make-up of the electronic states", "method": {"name": "r²SCAN, with Löwdin's projections of the states", "program": "our DFT code", "known_error": "In our tests on 61 crystals, our DFT code and VASP agreed within 0.05 eV on a centre and 1 point on a share nine times in ten, but another choice of orbitals often changes a share by 10 to 60% of itself, and typically moves a centre by 0.1 eV, or by 0.3 for an early metal's d and 0.7 for a metal's p."}, "notes": ["Our DFT code projects the states on free atoms' orbitals, made orthogonal by Löwdin's method, and our own script averages over energy, so counts and shares are approximate.", "A shell's centre is the mean energy of the middle 80% of its filled states, over all its element's atoms, and its marks are the means around their 10% and 90% points. Its count includes its share of the bonds, so a formally empty shell has one too.", "What a shell has below the lowest energy that is counted, as in the 2s bands of N, O and F, is left out, so its count can be short.", "Energies are from the Fermi level, and states are counted down to −12 eV. A shell may have gaps between its marks, so its centre is a mean and needn't be a level. Weight in a distant band can pull a mark far out, and the centre too.", "Densities of states are of both spins, and are converged to about 5%, except beside narrow peaks and in dips. Those at the Fermi level are averaged over about 0.1 eV, so beside a steep edge they take in its tail.", "The rest of the states lies in shells that aren't named, such as most elements' outer s, or in no orbital, as between the atoms. Most metals' empty p shells aren't projected on, so their neighbours' counts and shares take in part of that weight.", "The d shell of Y is wide enough to take in part of the neighbours' states, so its weight in the filled states and at the Fermi level can be too high."], "structure": {"cell": {"a": 5.688, "b": 3.283, "c": 5.761, "beta": 109.22}, "sites": [["Y", "1a", 0, 0, 0], ["Y", "1e", 0.5, 0.5, 0], ["Zr", "1f", 0, 0.5, 0.5], ["Nb", "1g", 0.5, 0, 0.5], ["N", "2m", 0.2452, 0, 0.7297], ["N", "2n", 0.2594, 0.5, 0.2712]], "relaxed_in": "r²SCAN", "starting_structure": "a calculated one from the Alexandria database"}, "values": {"filled_shells": {"Y 4d": {"electrons_per_atom": 1.6, "centre_eV": -4.03, "lower_mark_eV": -6.1, "upper_mark_eV": -0.8}, "Zr 4d": {"electrons_per_atom": 2.3, "centre_eV": -4.31, "lower_mark_eV": -6.2, "upper_mark_eV": -0.7}, "Nb 4d": {"electrons_per_atom": 3.3, "centre_eV": -3.81, "lower_mark_eV": -6.1, "upper_mark_eV": -0.4}, "N 2p": {"electrons_per_atom": 4.1, "centre_eV": -4.65, "lower_mark_eV": -6.1, "upper_mark_eV": -3.2}}, "states_at_the_fermi_level_per_eV_per_atom": 0.33, "mean_states_per_eV_per_atom_in_ranges_from_the_fermi_level": {"−1.5 to 0 eV": 0.21, "−0.3 to 0 eV": 0.29, "0 to 0.3 eV": 0.35, "0 to 1.5 eV": 0.35}, "shares_at_the_fermi_level_percent": {"Nb 4d": 45, "Zr 4d": 18, "N 2p": 17, "Y 4d": 17, "the rest": 3}, "states_at_the_fermi_level_per_eV_per_atom_of_its_element": {"Y 4d": 0.23, "Zr 4d": 0.47, "Nb 4d": 1.2, "N 2p": 0.12}}, "ground_state": {"method": "r²SCAN", "program": "our DFT code", "energy_above_hull_meV_per_atom": 59, "magnetic_order": "none"}, "notes_on_the_results": {"notes": ["Within 1.5 eV of the Fermi level the density of states, per eV and atom and averaged over about 0.1 eV, is highest (0.40) at +0.50 eV. Within 1.5 eV of the Fermi level it is lowest (0.11) at the lower end of that range."]}, "run_times": {"this_property": ["Our DFT code, r²SCAN single point with density of states (8 atoms, 539 k-points, 2,880-point k-mesh for the density of states): 33 s on 16 vCPUs (Intel Xeon)."]}}